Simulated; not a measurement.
{"formula": "La4Ru2Sn", "space_group": "Cc", "property": "orbital make-up of the electronic states", "method": {"name": "r²SCAN, with Löwdin's projections of the states", "program": "our DFT code", "known_error": "In our tests on 61 crystals, our DFT code and VASP agreed within 0.05 eV on a centre and 1 point on a share nine times in ten, but another choice of orbitals often changes a share by 10 to 60% of itself, and typically moves a centre by 0.1 eV, or by 0.3 for an early metal's d and 0.7 for a metal's p."}, "notes": ["Our DFT code projects the states on free atoms' orbitals, made orthogonal by Löwdin's method, and our own script averages over energy, so counts and shares are approximate.", "A shell's centre is the mean energy of the middle 80% of its filled states, over all its element's atoms, and its marks are the means around their 10% and 90% points. Its count includes its share of the bonds, so a formally empty shell has one too.", "Energies are from the Fermi level, and states are counted down to −12 eV, or −17 for La 5d, Sn 5s and Sn 5p. A shell may have gaps between its marks, so its centre is a mean and needn't be a level. Weight in a distant band can pull a mark far out, and the centre too.", "Densities of states are of both spins, and are converged to about 5%, except beside narrow peaks and in dips. Those at the Fermi level are averaged over about 0.1 eV, so beside a steep edge they take in its tail.", "The rest of the states lies in shells that aren't named, such as most elements' outer s, or in no orbital, as between the atoms. Most metals' empty p shells aren't projected on, so their neighbours' counts and shares take in part of that weight.", "The d shell of La is wide enough to take in part of the neighbours' states, so its weight in the filled states and at the Fermi level can be too high.", "The f shell of La is empty in the free atom, so its count is mixed in from other states, and its weight in the filled states and at the Fermi level depends much on the projection.", "These states are calculated without spin–orbit coupling, which would split Sn 5p."], "structure": {"cell": {"a": 8.8, "b": 15.772, "c": 6.984, "beta": 124.99}, "sites": [["La", "4a", 0, 0.0427, 0], ["La", "4a", 0.0043, 0.4307, 0.2989], ["La", "4a", 0.1127, 0.2048, 0.6102], ["La", "4a", 0.2872, 0.2279, 0.2461], ["Ru", "4a", 0.3226, 0.0963, 0.9731], ["Ru", "4a", 0.4123, 0.3342, 0.6515], ["Sn", "4a", 0.1908, 0.3855, 0.8801]], "relaxed_in": "r²SCAN", "starting_structure": "a calculated one from the Alexandria database"}, "values": {"filled_shells": {"La 5d": {"electrons_per_atom": 2.1, "centre_eV": -1.81, "lower_mark_eV": -3.7, "upper_mark_eV": -0.4}, "La 4f": {"electrons_per_atom": 0.2, "centre_eV": -1.51, "lower_mark_eV": -2.6, "upper_mark_eV": -0.4}, "Ru 4d": {"electrons_per_atom": 7.4, "centre_eV": -1.91, "lower_mark_eV": -2.7, "upper_mark_eV": -1.0}, "Sn 5s": {"electrons_per_atom": 1.3, "centre_eV": -7.2, "lower_mark_eV": -7.4, "upper_mark_eV": -5.6}, "Sn 5p": {"electrons_per_atom": 2.9, "centre_eV": -1.89, "lower_mark_eV": -3.0, "upper_mark_eV": -0.4}}, "states_at_the_fermi_level_per_eV_per_atom": 0.32, "mean_states_per_eV_per_atom_in_ranges_from_the_fermi_level": {"−1.5 to 0 eV": 0.93, "−0.3 to 0 eV": 0.66, "0 to 0.3 eV": 0.41, "0 to 1.5 eV": 0.82}, "shares_at_the_fermi_level_percent": {"La 5d": 49, "Ru 4d": 16, "Sn 5p": 12, "La 4f": 5, "Sn 5s": 1, "the rest": 19}, "states_at_the_fermi_level_per_eV_per_atom_of_its_element": {"La 5d": 0.28, "La 4f": 0.029, "Ru 4d": 0.18, "Sn 5s": 0.012, "Sn 5p": 0.27}}, "ground_state": {"method": "r²SCAN", "program": "our DFT code", "energy_above_hull_meV_per_atom": 71, "magnetic_order": "none"}, "notes_on_the_results": {"notes": ["Within 1.5 eV of the Fermi level the density of states, per eV and atom and averaged over about 0.1 eV, is highest (1.72) at the lower end of that range. Within 1.5 eV of the Fermi level it is lowest (0.29) at +0.05 eV."]}, "run_times": {"this_property": ["Our DFT code, r²SCAN single point with density of states (14 atoms, 6×6×6 k-mesh, 11×11×11 k-mesh for the density of states): 4.7 min on 16 vCPUs (AMD EPYC)."]}}